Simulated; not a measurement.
{"formula": "CsAcMnS4", "space_group": "P2_1/m", "property": "refractive index and optical absorption", "method": {"name": "r²SCAN+rVV10 by independent particles, moved to HSE06's gap, without excitons, local fields, phonons or spin–orbit coupling", "program": "dft", "known_error": "We have no test on magnets, and in our tests on 54 other crystals with direct gaps over 1.2 eV, it missed the refractive index measured below the gap by 3% on average."}, "notes": ["HSE06 can hold up moments and open a false gap in a compound that is really a metal, as many with one d electron or a mixed valence are.", "The onsets share the error of HSE06's gap. In our tests on 44 magnetic insulators of 3d metals, HSE06 missed the measured gap, mostly an edge of absorption, by 0.7 eV on average, and was usually too wide.", "The remaining notes are on the crystal's structure and ground state.", "Without a U, the gap in r²SCAN+rVV10 of a compound with moments on an open d shell can be several times too narrow.", "r²SCAN+rVV10 can choose the wrong magnetic order, or give one to a crystal that really has none."], "caution": "Some of these results are doubtful; see the notes after them.", "values": {"refractive_index_at_long_wavelengths": 2.42, "electronic_permittivity": 5.84, "refractive_index_at_589_nm": 2.8, "refractive_index_at_589_nm_by_polarisation": {"at 30° from c": 2.45, "at 29° from b": 2.9, "at 32° from a": 3.01}, "birefringence_at_long_wavelengths": 0.28, "birefringence_at_589_nm": 0.554, "abbe_number": null, "onset_of_direct_absorption_at_1_per_μm_eV": 1.34, "onset_above_band_gap_eV": 0.03, "onset_of_direct_absorption_at_10_per_μm_eV": 2.31, "direct_absorption_at_589_nm_per_μm": 1.2, "efficiency_of_an_ideal_solar_cell_0.5_μm_thick_by_direct_absorption_percent": 27.8}, "structure": {"cell": {"a": 7, "b": 6.493, "c": 9.385, "beta": 107.18}, "sites": [["Cs", "2e", 0.2171, 0.25, 0.4355], ["Mn", "2e", 0.7008, 0.25, 0.8102], ["Ac", "2e", 0.2586, 0.25, 0.9541], ["S", "2e", 0.8775, 0.25, 0.0455], ["S", "2e", 0.9154, 0.25, 0.6834], ["S", "4f", 0.4852, 0.0007, 0.7814]], "relaxed_in": "r²SCAN+rVV10", "starting_structure": "a calculated one from the Alexandria database"}, "ground_state": {"method": "r²SCAN+rVV10", "program": "dft", "energy_above_hull_meV_per_atom": 96, "magnetic_order": "antiferromagnetic"}, "notes_on_the_results": {"notes": ["Every transition is moved up by 0.78 eV, which makes the least direct gap 1.34 eV, as in HSE06. The band gap in HSE06 is 1.31 eV, and without phonons nothing is absorbed between the two.", "The transition across r²SCAN+rVV10's least direct gap is weak: its Kane energy 2|p|²/m is 0.01 eV, as a mean over polarisations. No transition at that point up to 3.0 eV higher has a mean Kane energy of 1 eV.", "Some polarisation reaches 1 per μm at 1.34 eV, and at 1.62 eV all of them do, a spread of 0.28 eV. The first polarisation lies at 35° from a and the last at 36° from a, 55° apart.", "Up to 8 eV, the mean ε₂, smoothed by 0.1 eV, has 5 peaks, of which the lowest in energy and the most prominent are 1.4 at 1.6 eV, 4.2 at 2.6 eV, 5.1 at 4.0 eV and 4.3 at 5.2 eV.", "Light of 589 nm lies above the direct gap, so the index there is the real part of a complex one, which we haven't tested and which can change fast with the wavelength. The mean index rises by 0.3258 from 656 to 486 nm, for an Abbe number of 5.5, which doesn't count, since the crystal absorbs at or near those wavelengths.", "Sunlight (AM1.5G) offers 35.6 mA/cm² above the band gap of 1.31 eV, of which a film 500 nm thick on a mirror, with no reflection at its front, absorbs 29.8. With only the radiative loss of a perfect absorber with that gap, a film's efficiency would be 27.8%. That is as uncertain as the absorption near the edge.", "The shift exceeds the gap that it corrects, so the strength of the absorption near the edge is uncertain. Where that absorption is strong, the index is uncertain too, even at long wavelengths. In a magnet one shift for all transitions is crude, and those within an ion's own shell, which colour many such crystals, are missing. Its magnetic order, with its orbitals, has less symmetry than the given structure, and so adds to any difference between polarisations. Domains, or warmth, would average that part out."]}, "run_times": {"this_property": ["HSE06 single point with band energies (28 atoms, 6 k-points, bands at 3 k-points, spin-polarised): 86 s on 32 vCPUs (Intel Xeon).", "r²SCAN+rVV10 single point with independent-particle optics, 2 runs (28 atoms, 48 k-points, spin-polarised): 4.6 min (1 k-point for the optics, 112 empty bands) and 3.3 h (211 empty bands, k·p interpolation between the k-points) on 16 vCPUs (Intel Xeon).", "Together these used 54 vCPU-hours."]}}